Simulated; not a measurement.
{"formula": "Zr6CoSb2", "space_group": "P-62m", "property": "optical response and colour of a metal", "method": {"name": "r²SCAN", "program": "dft", "known_error": "In our tests on 21 metals, its reflectance near 633 nm missed the measured one by 4 percentage points in the median, but by 19 to 28 in copper, TiN and AuAl₂, and in an earlier test by 38 in VN."}, "notes": ["The spectrum is that of independent particles, without local fields or spin–orbit coupling. The free electrons' damping isn't calculated, but taken as 0.1 eV. The transitions between bands are smeared by 0.1 eV, and their lifetimes, which would smooth peaks and dips, are left out.", "A reflectance is a flat surface's at normal incidence, and the colour is that of its mirror reflection in daylight. They and ε are means over polarisations. The film is free-standing and has that mean ε, and the sunlight is AM1.5G. The sphere is far smaller than the wavelength, and a value for a range is a mean over photon energy.", "The lowest plasmon is taken as the first energy at which ε₁ rises through zero with an ε₂ under 2, or under 5 if that zero is sharp. The strongest peak of energy loss can lie far higher. Over 8 eV ε₁ often grazes zero, so the plasmon can be many eV wide, and another zero could have counted. Its energy hasn't been tested against measurement."], "values": {"unscreened_plasma_energy_of_free_electrons_eV": 3.18, "least_unscreened_plasma_energy_over_polarisations_eV": 1.82, "polarisation_of_plasmon_and_onset": "along c", "lowest_plasmon_eV": 17.14, "interband_onset_eV": null, "reflectance_percent": {"450 nm": 45, "550 nm": 53, "633 nm": 52, "650 nm": 52}, "permittivity_at_633_nm": {"ε1": 3.7, "ε2": 20}, "interband_ε2": {"0.5 eV": 52, "0.75 eV": 31, "1 eV": 29, "1.25 eV": 34, "1.5 eV": 29, "2 eV": 21, "3 eV": 14, "5 eV": 10}, "colour_CIELAB": {"L*": 77, "a*": -1, "b*": 6, "C*": 7}, "sunlight_absorbed_by_an_opaque_piece_percent": 45, "daylight_through_a_10_nm_film_percent": 24, "width_of_hyperbolic_range_eV": 0.0, "absorption_of_a_small_sphere_in_water_um2_per_um3": {"400 to 700 nm": 15, "700 to 1350 nm": 4.7}, "mean_interband_ε2_from_800_to_2500_nm": 34}, "structure": {"cell": {"a": 7.805, "c": 3.623}, "sites": [["Zr", "3f", 0.4025, 0, 0], ["Zr", "3g", 0.7609, 0, 0.5], ["Co", "1a", 0, 0, 0], ["Sb", "2d", "1/3", "2/3", 0.5]], "relaxed_in": "r²SCAN", "starting_structure": "a calculated one from the Materials Project"}, "ground_state": {"method": "r²SCAN", "program": "dft", "energy_above_hull_meV_per_atom": 0, "magnetic_order": "none"}, "notes_on_the_results": {"notes": ["The free electrons' plasma energy is 3.18 eV (1.8 across c and 4.9 along c). The plasmon is given for light polarised along c, where the crystal conducts best. That polarisation's ε₁ first rises through zero at 0.95 eV, but with an ε₂ of 23 that is too damped to count as a plasmon. The lowest zero that is sharp, or has little loss, is the plasmon at 17.14 eV.", "For light polarised along c, the ε₂ of the transitions between bands is already over 1 at 0.3 eV, the lowest energy that is looked at, so no onset is given. A clear window, in which it stays under 1 just above the plasmon, is looked for only where the plasmon lies under 5 eV.", "At 633 nm, by axis, ε is 6.5 + 20i across c and −2.0 + 22i along c. Depending on the polarisation, it reflects 49% across c and 57% along c, a contrast of 7 points by the unrounded values.", "The absorption of a small sphere of it in water has no strong, clear peak between 0.5 and 5 eV, but rises to 51 μm² per μm³ by 5 eV. The sphere's plasmon needs ε₁ near −3.5 and a small ε₂.", "From 1.40 eV to 2.63 eV, ε₁ is negative for one polarisation and positive for another, and that is the widest of several such stretches. But to count as hyperbolic it has to be larger in size than ε₂ in both, and no such range is 0.05 eV wide. Within that stretch it comes nearest at 2.09 eV, where ε is 5.1 + 22i across c and −4.5 + 20i along c."]}, "run_times": {"this_property": ["r²SCAN single point with independent-particle optics (9 atoms, 432 k-points, 152 bands, k·p interpolation between the k-points): 2.0 min on 4 vCPUs (AMD EPYC)."]}}